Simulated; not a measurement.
{"formula": "PrAlO3", "space_group": "R-3c", "property": "orbital make-up of the electronic states", "method": {"name": "r²SCAN, with Löwdin's projections of the states", "program": "our DFT code", "known_error": "In our tests on 61 crystals, our DFT code and VASP agreed within 0.05 eV on a centre and 1 point on a share nine times in ten, but another choice of orbitals often changes a share by 10 to 60% of itself, and typically moves a centre by 0.1 eV, or by 0.3 for an early metal's d and 0.7 for a metal's p."}, "notes": ["Our DFT code projects the states on free atoms' orbitals, made orthogonal by Löwdin's method, and our own script averages over energy, so counts and shares are approximate.", "A shell's centre is the mean energy of the middle 80% of its filled states, over all its element's atoms, and its marks are the means around their 10% and 90% points. Its count includes its share of the bonds, so a formally empty shell has one too.", "What a shell has below the lowest energy that is counted, as in the 2s bands of N, O and F, is left out, so its count can be short.", "Energies are from the valence-band top, and states are counted down to −12 eV. A shell may have gaps between its marks, so its centre is a mean and needn't be a level. Weight in a distant band can pull a mark far out, and the centre too.", "The shares of the highest filled and the lowest empty state are means over any states that are degenerate with them. Those within 0.3 eV can differ, since a flatter band nearby can outweigh that state.", "The rest of the states lies in shells that aren't named, such as most elements' outer s, or in no orbital, as between the atoms. Most metals' empty p shells aren't projected on, so their neighbours' counts and shares take in part of that weight.", "The d shell of Pr is wide enough to take in part of the neighbours' states, so its weight in the filled states can be too high.", "The remaining notes are on the crystal's structure and ground state.", "Pr is calculated as trivalent, with its 4f electrons held in the core, so their moment and levels are left out. Its PAW file is pslibrary's, regenerated with an added f projector that was set by agreement with VASP.", "Pr's filled 4f level can really lie above the anions' bands, and narrow the gap greatly.", "The gap in r²SCAN is usually too narrow, unless a real 4f level lies inside it."], "structure": {"cell": {"a": 5.353, "c": 12.995}, "sites": [["Pr", "6a", 0, 0, 0.25], ["Al", "6b", 0, 0, 0], ["O", "18e", 0.4585, 0, 0.25]], "relaxed_in": "r²SCAN", "starting_structure": "a calculated one from the Materials Project"}, "values": {"filled_shells": {"Pr 5d": {"electrons_per_atom": 1.2, "centre_eV": -2.58, "lower_mark_eV": -4.7, "upper_mark_eV": -0.8}, "Al 3p": {"electrons_per_atom": 0.6, "centre_eV": -3.88, "lower_mark_eV": -5.4, "upper_mark_eV": -1.9}, "O 2p": {"electrons_per_atom": 5.0, "centre_eV": -2.16, "lower_mark_eV": -4.8, "upper_mark_eV": -0.4}}, "shares_within_0.3_eV_of_the_valence_band_top_percent": {"O 2p": 94, "Pr 5d": 3, "the rest": 2}, "shares_within_0.3_eV_of_the_conduction_band_bottom_percent": {"Pr 5d": 85, "O 2p": 8, "the rest": 7}, "shares_of_the_highest_filled_state_percent": {"O 2p": 93, "Pr 5d": 6, "the rest": 1}, "shares_of_the_lowest_empty_state_percent": {"Pr 5d": 84, "O 2p": 9, "the rest": 7}}, "ground_state": {"method": "r²SCAN", "program": "our DFT code", "energy_above_hull_meV_per_atom": 0, "magnetic_order_without_4f_moments": "none"}, "run_times": {"this_property": ["Our DFT code, r²SCAN single point with density of states (10 atoms, 6×6×6 k-mesh, 13×13×13 k-mesh for the density of states): 8 s on 16 vCPUs (AMD EPYC)."]}}